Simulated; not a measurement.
{"material": "RuAl(110) on LaScO₃(100) (orthorhombic perovskite structure)", "family": "metal films on oxides and halides", "design": {"metal": "RuAl(110)", "substrate": "LaScO3(100)"}, "interface": "RuAl(110) on LaScO₃(100) (orthorhombic perovskite structure)", "metal_structure": "caesium chloride", "model": "A clean film on a clean face, at 0 K. It is strained to a common cell with at least six of its atoms to a layer, and never to a smaller one or a multiple of that, even where the two lattices match, so it usually meets the face at many different sites. The work of adhesion is the work to part them, or twice the metal's surface energy if that is less. The contact angle follows from it by the Young–Dupré equation.", "method": "r²SCAN+rVV10 with PAW at 450 eV, in the DFT code. The learned potential PET-MAD searched for the face's reconstruction and the film's placing, and DFT relaxed the lowest that it found, with the ceramic's lower half held and the film's outer layers rigid. There is no dipole correction. Each material's crystal and surface energy, and an insulator's band edges, were calculated once beforehand, and aren't among this design's timed runs.", "check_against_measurements": {"summary": "The work of adhesion was compared with published wetting, mostly read at second hand (Harding 1970, Ogino 1973, Li 1992, Gladkikh 2015, and others). Nearly all is of liquid drops, whose works were divided by 0.78, the median ratio of the liquids' measured tensions to the calculated surface energies. On 46 pairs, changes were 0.73 J/m² off, against 0.84 for predicting none, but changes of substrate alone were no better than predicting none, and Fe, Co and Ni on silica came out about 1 J/m² too low. So the least change is supported only for a change of metal. A single contact angle, fitted to all pairs, does better, at 0.60. Pairs that reacted in the laboratory were left out, though some are allowed here, such as Ti on MgO. The angle was not scored, and the height and the barrier are unchecked. Three pairs that were found later, on Y₂O₃ and BaTiO₃, were missed by 0.4 to 0.6 J/m², and leave those figures nearly as they are. Only 16 of the listed crystals were compared, so the rest are unchecked, as are films of Sb, Bi and compounds.", "properties": {"work of adhesion": {"bar": "missed, with an error in a change of 0.73 J/m² where at most 0.45 was allowed, and 73% of signs right where 80% were needed", "least_change_taken_as_resolved": "0.8 J/m²"}}, "failed": {"a work of adhesion's change between two substrates": "an error in a change of 0.68 J/m², against a bar of 0.45 and 0.60 for predicting no change"}}, "known_limit": "The work to part is the strained film's, while the metal's surface energy is the unstrained one. The contact angle, the cap on the work of adhesion and any interface energy therefore mix the two, and may be biased where the strain changes the film's area by over 5%, as it does in this cell. The size of that bias wasn't calculated.", "warnings": ["The film is perfectly ordered, and none of its elements is let gather at a face. Its contact angle is only formal."], "caution": "Some of these results are doubtful; see the notes after them.", "work_of_adhesion_J_per_m2": 1.44, "work_to_part_J_per_m2": 1.44, "work_to_part_before_sides_relax_J_per_m2": 2.39, "work_to_part_by_PET_MAD_J_per_m2": 1.26, "given_back_as_sides_relax_J_per_m2": {"film": 0.17, "ceramic": 0.77}, "contact_angle_degrees": 118, "metal_surface_energy_J_per_m2": 2.7, "ceramic_surface_energy_mean_of_both_faces_J_per_m2": 1.45, "first_layer_above_highest_ceramic_atom_angstrom": 1.44, "first_layer_to_nearest_ceramic_atom": {"Al–O": {"least_angstrom": 2.07, "mean_angstrom": 2.1, "film_atoms": 4, "film_atoms_near_the_least": 4, "near_means_within_angstrom": 0.35}, "Al–La": {"least_angstrom": 3.41, "mean_angstrom": 3.83, "film_atoms": 4, "film_atoms_near_the_least": 2, "near_means_within_angstrom": 0.35}, "Al–Sc": {"least_angstrom": 2.86, "mean_angstrom": 3.22, "film_atoms": 4, "film_atoms_near_the_least": 2, "near_means_within_angstrom": 0.35}, "Ru–O": {"least_angstrom": 2.24, "mean_angstrom": 2.66, "film_atoms": 4, "film_atoms_near_the_least": 2, "near_means_within_angstrom": 0.35}, "Ru–La": {"least_angstrom": 2.97, "mean_angstrom": 3.13, "film_atoms": 4, "film_atoms_near_the_least": 4, "near_means_within_angstrom": 0.35}, "Ru–Sc": {"least_angstrom": 3.22, "mean_angstrom": 3.6, "film_atoms": 4, "film_atoms_near_the_least": 2, "near_means_within_angstrom": 0.35}}, "in_the_top_angstrom_of_a_cell_of_the_bare_face": "4 O, 1 La and 2 Sc", "area_angstrom2": 45.7, "film_principal_strains": [-0.0415, -0.0486], "angle_as_laid_between_film_shortest_in_plane_bond_and_face_shortest_repeat_degrees": 54.9, "k_mesh": [5, 3, 1], "electron_barrier_with_HSE06_edges_eV": 1.66, "ceramic_HSE06_gap_on_its_mesh_eV": 5.86, "barrier_range_over_the_middle_atoms_eV": 0.27, "barrier_definition": "The bulk's HSE06 conduction edge, lined up on the electrostatic potential at the slab's middle atoms, less the slab's r²SCAN+rVV10 Fermi level. The range is the span of those atoms' line-ups. That span is between single sites of a thin, relaxed slab, and isn't the mean's error. In 173 test designs the innermost atoms alone moved the mean by at most about 0.25 eV.", "bulk_HSE06_and_r2SCAN_edges_seconds_on_16_CPUs": 309, "crystals": ["LaScO₃ is indexed in Pnma, with a = 5.776 Å, b = 8.071 Å, c = 5.665 Å, as DFT relaxed it. It started from the Crystallography Open Database's entry 1532823, which PET-MAD relaxed first.", "RuAl is indexed in Pm-3m, with a = 2.977 Å, as DFT relaxed it. It started from the Crystallography Open Database's entry 1527371, which PET-MAD relaxed first."], "structure_relaxed_by_PET_MAD": {"cell_angstrom": [[0.0, 5.665, 0.0], [-8.071, 0.0, 0.0], [0.0, 0.0, 29.664]], "elements": ["O", "O", "La", "O", "Sc", "Sc", "O", "La", "O", "O", "O", "O", "La", "O", "Sc", "Sc", "O", "La", "O", "O", "O", "O", "La", "O", "Sc", "Sc", "O", "La", "O", "O", "O", "O", "La", "O", "Sc", "Sc", "O", "La", "O", "O", "Al", "Al", "Al", "Al", "Ru", "Ru", "Ru", "Ru", "Al", "Al", "Al", "Al", "Ru", "Ru", "Ru", "Ru", "Al", "Al", "Al", "Al", "Ru", "Ru", "Ru", "Ru", "Al", "Al", "Al", "Al", "Ru", "Ru", "Ru", "Ru"], "positions_angstrom": [[-4.155, 0.891, 5.501], [-7.952, 0.891, 5.5], [-2.018, 0.109, 6.211], [-6.054, 3.338, 6.114], [-7.97, 2.668, 6.434], [-4.138, 2.668, 6.433], [-2.018, 2.457, 6.499], [-6.055, 5.635, 6.536], [-3.653, 4.466, 7.526], [-0.382, 4.466, 7.526], [-4.447, 1.719, 8.154], [-7.659, 1.718, 8.153], [-2.019, 2.933, 8.971], [-6.054, 5.099, 9.076], [-8.049, 5.636, 9.234], [-4.059, 5.636, 9.233], [-2.018, 0.529, 9.326], [-6.054, 2.774, 9.602], [-3.618, 3.99, 10.446], [-0.418, 3.99, 10.446], [-4.414, 1.137, 11.001], [-7.694, 1.136, 11.004], [-2.016, 5.602, 11.851], [-6.055, 3.295, 12.086], [-0.057, 2.821, 12.157], [-3.981, 2.821, 12.156], [-2.02, 2.265, 12.315], [-6.052, 0.011, 12.312], [-3.596, 4.515, 13.369], [-0.442, 4.514, 13.368], [-4.272, 1.732, 13.948], [-7.838, 1.734, 13.95], [-2.017, 2.865, 14.838], [-6.055, 5.27, 14.612], [-0.014, 5.692, 15.047], [-4.024, 5.692, 15.046], [-2.019, 0.492, 15.29], [-6.054, 2.898, 15.016], [-3.953, 3.894, 16.274], [-0.095, 3.894, 16.271], [-8.076, 5.252, 17.869], [-12.106, 5.254, 17.87], [-8.083, 8.061, 17.692], [-12.097, 8.06, 17.692], [-10.091, 6.618, 17.444], [-6.057, 6.673, 17.684], [-10.092, 3.825, 17.751], [-6.055, 3.862, 17.801], [-10.092, 5.255, 19.865], [-6.057, 5.256, 19.92], [-10.092, 8.065, 19.832], [-6.057, 8.067, 19.878], [-8.088, 6.673, 19.91], [-12.097, 6.673, 19.911], [-8.082, 3.815, 19.884], [-12.104, 3.815, 19.884], [-8.075, 5.243, 22.059], [-12.111, 5.243, 22.059], [-8.075, 8.075, 22.059], [-12.111, 8.075, 22.059], [-10.093, 6.659, 22.059], [-6.057, 6.659, 22.059], [-10.093, 3.827, 22.059], [-6.057, 3.827, 22.059], [-10.093, 5.243, 24.164], [-6.057, 5.243, 24.164], [-10.093, 8.075, 24.164], [-6.057, 8.075, 24.164], [-8.075, 6.659, 24.164], [-12.111, 6.659, 24.164], [-8.075, 3.827, 24.164], [-12.111, 3.827, 24.164]]}, "structure_relaxed_by_DFT": {"cell_angstrom": [[0.0, 5.665, 0.0], [-8.071, 0.0, 0.0], [0.0, 0.0, 29.664]], "elements": ["O", "O", "La", "O", "Sc", "Sc", "O", "La", "O", "O", "O", "O", "La", "O", "Sc", "Sc", "O", "La", "O", "O", "O", "O", "La", "O", "Sc", "Sc", "O", "La", "O", "O", "O", "O", "La", "O", "Sc", "Sc", "O", "La", "O", "O", "Al", "Al", "Al", "Al", "Ru", "Ru", "Ru", "Ru", "Al", "Al", "Al", "Al", "Ru", "Ru", "Ru", "Ru", "Al", "Al", "Al", "Al", "Ru", "Ru", "Ru", "Ru", "Al", "Al", "Al", "Al", "Ru", "Ru", "Ru", "Ru"], "positions_angstrom": [[-4.155, 0.891, 5.501], [-7.952, 0.891, 5.5], [-2.018, 0.109, 6.211], [-6.054, 3.338, 6.114], [-7.97, 2.668, 6.434], [-4.138, 2.668, 6.433], [-2.018, 2.457, 6.499], [-6.055, 5.635, 6.536], [-3.653, 4.466, 7.526], [-0.382, 4.466, 7.526], [-4.447, 1.719, 8.154], [-7.659, 1.718, 8.153], [-2.019, 2.933, 8.971], [-6.054, 5.099, 9.076], [-8.049, 5.636, 9.234], [-4.059, 5.636, 9.233], [-2.018, 0.529, 9.326], [-6.054, 2.774, 9.602], [-3.618, 3.99, 10.446], [-0.418, 3.99, 10.446], [-4.424, 1.136, 10.981], [-7.685, 1.136, 10.98], [-2.019, 5.594, 11.88], [-6.055, 3.297, 12.057], [-0.05, 2.81, 12.154], [-3.988, 2.81, 12.155], [-2.019, 2.262, 12.265], [-6.055, 0.017, 12.331], [-3.609, 4.49, 13.357], [-0.43, 4.49, 13.357], [-4.302, 1.698, 13.907], [-7.808, 1.698, 13.907], [-2.02, 2.862, 14.823], [-6.055, 5.236, 14.615], [-0.012, 5.668, 15.047], [-4.028, 5.668, 15.047], [-2.02, 0.486, 15.191], [-6.055, 2.888, 15.017], [-3.907, 3.889, 16.282], [-0.133, 3.889, 16.282], [-8.082, 5.273, 17.878], [-12.099, 5.273, 17.879], [-8.088, 8.053, 17.71], [-12.094, 8.053, 17.71], [-10.091, 6.608, 17.386], [-6.055, 6.666, 17.652], [-10.091, 3.833, 17.754], [-6.055, 3.877, 17.819], [-10.091, 5.253, 19.894], [-6.055, 5.27, 19.94], [-10.091, 8.068, 19.853], [-6.055, 8.057, 19.9], [-8.092, 6.673, 19.91], [-12.09, 6.674, 19.91], [-8.074, 3.815, 19.851], [-12.108, 3.815, 19.851], [-8.073, 5.246, 22.047], [-12.109, 5.246, 22.047], [-8.073, 8.078, 22.047], [-12.109, 8.078, 22.047], [-10.091, 6.662, 22.047], [-6.055, 6.662, 22.047], [-10.091, 3.83, 22.047], [-6.055, 3.83, 22.047], [-10.091, 5.246, 24.152], [-6.055, 5.246, 24.152], [-10.091, 8.078, 24.152], [-6.055, 8.078, 24.152], [-8.073, 6.662, 24.152], [-12.109, 6.662, 24.152], [-8.073, 3.83, 24.152], [-12.109, 3.83, 24.152]]}, "notes_on_the_results": {"warnings": ["The ceramic's top, from which the height is taken, is at its highest O, and 0.36 Å above the bare face's. Of the atoms in its outer 1 Å, 2 of 3 O have risen by 0.36 Å, 1 of 3 O has sunk by 0.11 Å and 1 of 1 La has sunk by 0.19 Å. The rest have kept their heights within 0.1 Å."]}, "run_times": ["search of a film's placings with PET-MAD (72 atoms): 76 s on 16 vCPUs (AMD EPYC).", "r²SCAN+rVV10 relaxation of a slab, 5 runs (32 to 72 atoms): 46 to 786 s each on 16 vCPUs (AMD EPYC, Intel Xeon).", "r²SCAN+rVV10 levels of a slab (72 atoms): 52 s on 16 vCPUs (AMD EPYC)."]}